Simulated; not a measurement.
{"formula": "Ba2InO3F", "space_group": "P4/nmm", "property": "point defect", "of": {"defect": "F on O's site", "site": ["O", "2c", 0.25, 0.25, 0.9179]}, "method": {"name": "HSE06 supercell at one k-point, with the atoms held where r²SCAN left them after a search in PBEsol, and corrected for its size", "program": "VASP 6.6.1, with our DFT code for the band gap and the permittivities, and pydefect 0.10.1 for the correction"}, "notes": ["The remaining notes are on the crystal's structure and ground state.", "The gap in r²SCAN is typically 20 to 30% too narrow, by our tests."], "caution": "Some of these results are doubtful; see the notes after them.", "values": {"host_band_gap_eV": 3.62, "stable_charges": null, "transition_levels": [{"charges": "+1/-1", "above_valence_band_eV": null, "below_conduction_band_eV": null}]}, "structure": {"origin_choice": 2, "cell": {"a": 4.178, "c": 13.923}, "sites": [["Ba", "2c", 0.25, 0.25, 0.1021], ["Ba", "2c", 0.25, 0.25, 0.3801], ["In", "2c", 0.25, 0.25, 0.7663], ["O", "2c", 0.25, 0.25, 0.9179], ["O", "4f", 0.75, 0.25, 0.2591], ["F", "2c", 0.25, 0.25, 0.5743]], "relaxed_in": "r²SCAN", "starting_structure": "a calculated one from the Materials Project"}, "ground_state": {"method": "r²SCAN", "program": "our DFT code", "energy_above_hull_meV_per_atom": 0, "magnetic_order": "none"}, "notes_on_the_results": {"notes": ["Charges from +1 to −1 were calculated, in a supercell of 112 atoms whose images lie 11.8 Å apart. There, at one mean-value k-point, away from Γ, VASP relaxed ten defect structures with PBEsol, and then, with r²SCAN, the best at each charge that the defect held. A relaxation stops, often at its first step in the second functional, once it is predicted to gain under 4 meV more in the first or 8 meV in the second, and that gain is counted. One that runs out of steps may have up to 50 meV left. The size correction (after Kumagai and Oba) uses a static permittivity of 15 to 23 by axis. Of two sites it is on the one that is lowest at a charge of +1, by 0.31 eV in PBEsol. Its other charges were started only there, and on another site its levels may differ.", "VASP then ran HSE06 on two of the defect's structures and on the perfect cell, with the atoms held. Those are the states that were stable in r²SCAN or might become so, and the hybrid hasn't tested any other charge. The valence-band top is the perfect cell's highest level, moved by r²SCAN's step from its k-point to the true top, and the gap of 3.6 eV is HSE06's by our DFT code.", "As the Fermi level rises through the gap, the defect's charge seems to go from +1 to −1. (+1/−1) isn't settled: at a charge of 0, the search for a trapped electron found only one that has at most a quarter of its orbital on any one atom, and whose depth this method can't give. Whatever that state's energy, the charges +1 and −1 cross 3.16 eV above the valence-band top and 0.46 eV below the conduction-band bottom, so the donor level is at least that deep. The charge of −1 may not be stable at all, since the state at a charge of 0 may lie lower.", "Counting from the valence-band top, the study from r²SCAN's energies, in the same gap, has (+1/−1) unsettled at 3.16 eV.", "At a charge of +1, it has 1 In at 2.26 Å and 5 Ba at 2.72 to 3.04 Å, where O had 1 In at 2.11 Å and 5 Ba at 2.56 to 2.97 Å. At a charge of −1, it has 4 Ba at 2.52 to 2.61 Å and 3 O at 2.81 to 2.85 Å, where O had 1 In at 2.11 Å and 5 Ba at 2.56 to 2.97 Å (of which 2 Ba are now 4.97 Å away and 1 In is now 3.34 Å away), and lies 2.3 Å off the site.", "At a charge of −1 the extra electrons spread widely from each of the search's usual starting structures that settled in PBEsol, whose conduction band lies too low. So three distorted starting structures were relaxed again at a k-point where that band lies 0.98 eV higher. The lowest structure that kept those electrons localised was relaxed in r²SCAN at the usual k-point, and kept them there too.", "At a charge of −1 it has moved so far that it is really an interstitial beside a vacancy. Only the nearest neighbours are listed, so longer bonds may be left out.", "HSE06 often makes so wide a gap too narrow, by a few tenths of an eV or, in the widest, by over 2 eV, so levels may lie further from one edge or both than is given, and one just inside the true gap may be missed."], "on_the_method": {"known_error": "This sort of defect wasn't checked systematically, but donors' levels deeper than 0.1 eV were 0.3 eV from measured ones on average, and anion vacancies' 0.5 eV."}}, "run_times": {"this_property": ["Our DFT code, r²SCAN single point (14 atoms, 36 k-points): 6 s on 4 vCPUs (AMD EPYC).", "Our DFT code, HSE06 single point with band energies (14 atoms, 36 k-points, bands at 1 k-point): 43 s on 16 vCPUs (AMD EPYC).", "Our DFT code, r²SCAN single point with band energies (14 atoms, 147 k-points, bands at 4 k-points): 11 s on 4 vCPUs (AMD EPYC).", "Our DFT code, r²SCAN DFPT Γ-point phonons, permittivity and Born charges with their ground state (14 atoms, 36 k-points, further k-points of its own for the field's response): 23 s on 16 vCPUs (AMD EPYC).", "pydefect, finite-size charge corrections, 15 runs: 2 to 5 s each on 4 vCPUs (AMD EPYC), summing to 43 s.", "Its runs, timed or not, include those on the perfect crystal, and the semilocal search for the defect's structures."]}}